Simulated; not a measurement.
{"formula": "ScTiCu4Al2", "space_group": "P4/mmm", "property": "Bader charges", "method": {"name": "r²SCAN, with Bader's analysis of the density", "program": "our DFT code", "known_error": "In our tests on over 100 crystals, our DFT code's and VASP's mean charges of an element differed by 0.01 e in the median, and by about 0.3 e at most, in perchlorates, where our DFT code's match a calculation with all the electrons."}, "notes": ["Sites are numbered by element in the order of the structure's list, and are given only where an element's atoms differ by 0.05 e or more.", "A Bader charge is not an oxidation state: in a salt it's usually smaller, and in an alloy it also counts how the atoms share the space.", "Our own script averages the atoms' charges, and gives any maximum of the density on a bond between two like atoms of a non-metal or metalloid to those atoms.", "Electrons between the atoms, as in an electride, count as an atom's unless the density has a maximum there."], "structure": {"cell": {"a": 4.294, "c": 6.054}, "sites": [["Sc", "1a", 0, 0, 0], ["Ti", "1d", 0.5, 0.5, 0.5], ["Cu", "4i", 0, 0.5, 0.2628], ["Al", "1b", 0, 0, 0.5], ["Al", "1c", 0.5, 0.5, 0]], "relaxed_in": "r²SCAN", "starting_structure": "a calculated one from the Open Quantum Materials Database"}, "values": {"mean_charges_e": {"Sc": 1.49, "Ti": 1.35, "Cu": -1.24, "Al": 1.06}, "charges_of_unlike_sites_e": {"Al1": 1.25, "Al2": 0.86}, "mean_basin_volumes_Å3": {"Sc": 10.3, "Ti": 10.2, "Cu": 17.6, "Al": 10.4}}, "ground_state": {"method": "r²SCAN", "program": "our DFT code", "energy_above_hull_meV_per_atom": 0, "magnetic_order": "none"}, "run_times": {"this_property": ["Our DFT code, r²SCAN single point with Bader charges (8 atoms, 768 k-points): 24 s on 4 vCPUs (AMD EPYC)."]}}